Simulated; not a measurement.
{"formula": "CeMgS3", "space_group": "P2_1/m", "property": "band gap", "method": {"name": "HSE06, without phonons or spin–orbit coupling, but for the values that name the coupling", "program": "dft", "known_error": "In our three tests on gaps that end in an empty f level, HSE06 without spin–orbit coupling lay 0 to 1.1 eV above the measured optical gap."}, "notes": ["HSE06's band edges were sought on its k-mesh, at points where the ground state's bands lie at or near their edges, and where its own levels pointed to a narrower gap. So a place that symmetry doesn't fix is usually taken from those bands, and is only rough.", "The change that spin–orbit coupling makes to the gap is from HSE06 made self-consistent with it.", "Coordinates of k are in the reciprocal axes of the conventional cell.", "The remaining notes are on the crystal's structure and ground state.", "r²SCAN leaves the 4f electron of trivalent Ce at the Fermi level, which can make an insulator a metal. A partly filled 4f shell has several states in r²SCAN, and a calculation can end in one that is up to 0.1 eV per atom above the lowest."], "caution": "The crystal's structure or ground state is in some doubt; see the notes after the results.", "values": {"band_gap_eV": 0.8, "gap_type": "indirect", "valence_top_at": "Γ", "conduction_bottom_at": "near k = (0.5, 0.2, −0.49)", "least_direct_gap_eV": 0.86, "least_direct_gap_at": "Γ", "band_gap_with_spin_orbit_eV": 0.71, "least_direct_gap_with_spin_orbit_eV": 0.75}, "structure": {"cell": {"a": 7.324, "b": 3.841, "c": 7.621, "beta": 96.2}, "sites": [["Ce", "2e", 0.1283, 0.25, 0.2709], ["Mg", "2e", 0.6376, 0.25, 0.1618], ["S", "2e", 0.1172, 0.25, 0.8801], ["S", "2e", 0.5975, 0.25, 0.8255], ["S", "2e", 0.8077, 0.25, 0.4698]], "relaxed_in": "r²SCAN", "starting_structure": "a calculated one from the Alexandria database"}, "ground_state": {"method": "r²SCAN", "program": "dft", "energy_above_hull_meV_per_atom": 74, "band_gap_eV": 0.14, "magnetic_order": "none"}, "notes_on_the_results": {"notes": ["The remaining notes are on the crystal's structure and ground state.", "Its Ce comes out tetravalent, with no moment, which is doubtful in a compound without N, O, F or Cl: in our tests Ce was trivalent in all 30 such compounds that had a gap and a measured structure, though most of their formulas ask for that. So the real crystal, if it exists, may have moments on Ce, and then a narrower gap or none, whatever the method's usual error."]}, "run_times": {"this_property": ["HSE06 single point with band energies, 4 runs (10 atoms): from 48 s (45 k-points, bands at 7 k-points) to 3.2 min (80 k-points, bands at 5 k-points) on 16 vCPUs, summing to 7.9 min.", "HSE06 single point, 2 runs (10 atoms): 31 s (45 k-points) and 87 s (80 k-points) on 16 vCPUs (Intel Xeon).", "r²SCAN+SOC single point with band energies (10 atoms, 60 k-points, with a search for the band edges over many further k-points): 16 s on 16 vCPUs (Intel Xeon).", "HSE06+SOC single point with band energies, 2 runs (10 atoms, 45 k-points): 5.5 min (bands at 2 k-points) and 9.6 min (bands at 7 k-points) on 16 vCPUs (Intel Xeon).", "Together these used 6.7 vCPU-hours."]}}